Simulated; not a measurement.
{"formula": "KTl2InBr6", "space_group": "R-3", "property": "Bader charges", "method": {"name": "r²SCAN+rVV10, with Bader's analysis of the density", "program": "our DFT code", "known_error": "In our tests on over 100 crystals, our DFT code's and VASP's mean charges of an element differed by 0.01 e in the median, and by about 0.3 e at most, in perchlorates, where our DFT code's match a calculation with all the electrons."}, "notes": ["A Bader charge is not an oxidation state: in a salt it's usually smaller, and in an alloy it also counts how the atoms share the space.", "Our own script averages the atoms' charges, and gives any maximum of the density on a bond between two like atoms of a non-metal or metalloid to those atoms.", "The values leave out spin–orbit coupling.", "The remaining notes are on the crystal's structure and ground state.", "Without spin–orbit coupling, the gap in r²SCAN+rVV10 of a halide of Tl or Pb is typically about 10% too narrow."], "values": {"mean_charges_e": {"K": 0.84, "Tl": 0.72, "In": 1.55, "Br": -0.64}, "mean_basin_volumes_Å3": {"K": 21.6, "Tl": 35.9, "In": 14.9, "Br": 39.5}}, "structure": {"cell": {"a": 8.258, "c": 17.647}, "sites": [["K", "3a", 0, 0, 0], ["Tl", "6c", 0, 0, 0.2664], ["In", "3b", 0, 0, 0.5], ["Br", "18f", 0.0435, 0.284, 0.5877]], "relaxed_in": "r²SCAN+rVV10", "starting_structure": "a calculated one from the Alexandria database"}, "ground_state": {"method": "r²SCAN+rVV10", "program": "our DFT code", "energy_above_hull_meV_per_atom": 32, "magnetic_order": "none"}, "notes_on_the_results": {"notes": ["The remaining notes are on the crystal's structure and ground state.", "The crystal's relaxation began in space group R3 with 10 atoms in the primitive cell, and ended within 0.03 Å of the higher symmetry of space group R-3."]}, "run_times": {"this_property": ["Our DFT code, r²SCAN+rVV10 single point with Bader charges (10 atoms, 5×5×5 k-mesh): 49 s on 4 vCPUs (Intel Xeon)."]}}